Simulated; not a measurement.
{"formula": "HfWO4", "space_group": "Cmmm", "property": "orbital make-up of the electronic states", "method": {"name": "r²SCAN+U (U = 3 eV on W), with Löwdin's projections of the states", "program": "our DFT code", "known_error": "In our tests on eleven compounds of Cr to Ni, VASP's U, which acts on other orbitals than our DFT code's, gave the d states 1 to 9 points more of the valence edge, in one made the lowest empty state another band's, and moved the d states' centre up by up to 0.4 eV and the anion's p down by up to 0.6 in the five where those were compared, while another choice of orbitals often changes a share by 10 to 60% of itself."}, "notes": ["Our DFT code projects the states on free atoms' orbitals, made orthogonal by Löwdin's method, and our own script averages over energy, so counts and shares are approximate.", "A shell's centre is the mean energy of the middle 80% of its filled states, over all its element's atoms, and its marks are the means around their 10% and 90% points. Its count includes its share of the bonds, so a formally empty shell has one too.", "What a shell has below the lowest energy that is counted, as in the 2s bands of N, O and F, is left out, so its count can be short.", "Energies are from the valence-band top, and states are counted down to −12 eV. A shell may have gaps between its marks, so its centre is a mean and needn't be a level. Weight in a distant band can pull a mark far out, and the centre too.", "The U lowers the filled states of the shell that it acts on and raises the empty ones, so these figures depend on its size.", "The shares of the highest filled and the lowest empty state are means over any states that are degenerate with them. Those within 0.3 eV can differ, since a flatter band nearby can outweigh that state.", "The rest of the states lies in shells that aren't named, such as most elements' outer s, or in no orbital, as between the atoms. Most metals' empty p shells aren't projected on, so their neighbours' counts and shares take in part of that weight.", "These states are calculated without spin–orbit coupling, which would split Hf 5d and W 5d.", "The remaining notes are on the crystal's structure and ground state.", "The gap in r²SCAN+U may be too narrow, but a U on Mo or W can also open a gap in a crystal that is really a metal.", "The magnetic orders were compared without spin–orbit coupling, which is strong on W, and can change which is lowest.", "r²SCAN+U can choose the wrong magnetic order, or give one to a crystal that really has none."], "caution": "The crystal's structure or ground state is in some doubt; see the notes after the results.", "structure": {"cell": {"a": 6.707, "b": 6.792, "c": 3.211}, "sites": [["Hf", "2a", 0, 0, 0], ["W", "2c", 0.5, 0, 0.5], ["O", "4h", 0.1996, 0, 0.5], ["O", "4i", 0, 0.3049, 0]], "relaxed_in": "r²SCAN+U (U = 3 eV on W)", "starting_structure": "a calculated one from the Alexandria database"}, "values": {"filled_shells": {"Hf 5d": {"electrons_per_atom": 1.6, "centre_eV": -5.59, "lower_mark_eV": -7.2, "upper_mark_eV": -3.1}, "W 5d": {"electrons_per_atom": 3.5, "centre_eV": -4.09, "lower_mark_eV": -7.1, "upper_mark_eV": -0.3}, "O 2p": {"electrons_per_atom": 5.0, "centre_eV": -4.68, "lower_mark_eV": -6.8, "upper_mark_eV": -2.8}}, "shares_within_0.3_eV_of_the_valence_band_top_percent": {"W 5d": 58, "O 2p": 35, "Hf 5d": 4, "the rest": 3}, "shares_within_0.3_eV_of_the_conduction_band_bottom_percent": {"W 5d": 75, "Hf 5d": 14, "O 2p": 9, "the rest": 1}, "shares_of_the_highest_filled_state_percent": {"W 5d": 56, "O 2p": 40, "Hf 5d": 1, "the rest": 2}, "shares_of_the_lowest_empty_state_percent": {"W 5d": 75, "Hf 5d": 17, "O 2p": 5, "the rest": 2}}, "ground_state": {"method": "r²SCAN+U", "program": "our DFT code", "energy_above_hull_meV_per_atom": 67, "magnetic_order": "antiferromagnetic"}, "notes_on_the_results": {"notes": ["The remaining notes are on the crystal's structure and ground state.", "The electrons with a U may settle in several states, and this is the lowest that a search found in this cell.", "A U works against bonds between atoms of Mo or W, and favours moments in their place: in our tests with r²SCAN, it removed the pairs of MoO₂'s measured structure, and took the real La₂Mo₂O₇ from 9 to 67 meV per atom above the hull. Here such atoms have moments and lie near enough to bond, so those moments, the structure and any gap may be false, and the crystal may seem more stable than it is."]}, "run_times": {"this_property": ["Our DFT code, r²SCAN+U single point with density of states (12 atoms, 6×6×6 k-mesh, 12×12×12 k-mesh for the density of states, spin-polarised): 53 s on 16 vCPUs (AMD EPYC)."]}}